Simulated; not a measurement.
{"formula": "NiMnCr2O6", "space_group": "R3", "property": "magnetic ground state among collinear orders", "method": {"name": "r²SCAN+U (U = 2.4 eV on Ni, 1.7 eV on Mn and 1 eV on Cr)", "program": "dft", "known_error": "On oxides and halides with a U in our tests, it told rightly whether a magnet has a net moment or is an antiferromagnet in 158 of 184, missed measured ordered moments by 0.3 μB on average, and gave an order to 10 of 11 that really have none. Its competing phases and elements may have used one too. Put on one zero, their energies agreed within 0.13 meV per atom in nine of ten, but about one magnetic run in fifty ended in another state."}, "notes": ["The moments are spins alone, and a site's is that within a sphere whose radius is about 0.4 of its atom's shortest bond.", "A label such as Cr1 counts that element's sites, in the structure's order.", "In our tests on oxides, the gap in r²SCAN with a U missed measured ones by 0.5 eV on average, and was about as often too wide as too narrow."], "caution": "Some of these results are doubtful; see the notes after them.", "values": {"magnetic_order": "ferrimagnetic", "kind_of_order_is_decided_in_this_method": true, "net_moment_μB_per_formula_unit": 7.0, "magnetisation_T": 0.85, "site_moments_μB": {"Ni": -1.64, "Mn": 2.74, "Cr1": 2.45, "Cr2": 2.41, "O1": -0.07, "O2": -0.04}, "list_of_orders": [{"order": "the ground state's order (spins opposed in none of the Cr1–Mn pairs at 2.66 Å, all of the Cr2–Ni pairs at 2.69 Å, none of the Cr2–Mn pairs at 2.89 Å, all of the Mn–Ni pairs at 3.60 Å, none of the Cr1–Cr2 pairs at 3.62 Å and all of the Mn–Ni pairs at 3.71 Å)", "energy_meV_per_magnetic_atom": -22}, {"order": "spins opposed in all of the Cr1–Mn pairs at 2.66 Å, none of the Cr2–Ni pairs at 2.69 Å, none of the Cr2–Mn pairs at 2.89 Å, all of the Mn–Ni pairs at 3.60 Å, none of the Cr1–Cr2 pairs at 3.62 Å and none of the Mn–Ni pairs at 3.71 Å", "energy_meV_per_magnetic_atom": -11.4}, {"order": "spins opposed in none of the Cr1–Mn pairs at 2.66 Å, all of the Cr2–Ni pairs at 2.69 Å, 1/3 of the Cr2–Mn pairs at 2.89 Å, 1/3 of the Mn–Ni pairs at 3.60 Å, 2/3 of the Cr1–Cr2 pairs at 3.62 Å and 2/3 of the Mn–Ni pairs at 3.71 Å", "energy_meV_per_magnetic_atom": -2.2}, {"order": "parallel spins", "energy_meV_per_magnetic_atom": 0}, {"order": "Mn opposed to Ni and Cr (spins opposed in all of the Cr1–Mn pairs at 2.66 Å, none of the Cr2–Ni pairs at 2.69 Å, all of the Cr2–Mn pairs at 2.89 Å, all of the Mn–Ni pairs at 3.60 Å, none of the Cr1–Cr2 pairs at 3.62 Å and all of the Mn–Ni pairs at 3.71 Å)", "energy_meV_per_magnetic_atom": 7.4}, {"order": "Cr opposed to Ni and Mn (spins opposed in all of the Cr1–Mn pairs at 2.66 Å, all of the Cr2–Ni pairs at 2.69 Å, all of the Cr2–Mn pairs at 2.89 Å, none of the Mn–Ni pairs at 3.60 Å, none of the Cr1–Cr2 pairs at 3.62 Å and none of the Mn–Ni pairs at 3.71 Å)", "energy_meV_per_magnetic_atom": 8.0}]}, "structure": {"cell": {"a": 4.967, "c": 13.511}, "sites": [["Ni", "3a", 0, 0, 0], ["Mn", "3a", 0, 0, 0.4914], ["Cr", "3a", 0, 0, 0.2943], ["Cr", "3a", 0, 0, 0.7985], ["O", "9b", 0.0098, 0.2988, 0.3969], ["O", "9b", 0.0235, 0.6753, 0.5582]], "relaxed_in": "r²SCAN+U (U = 2.4 eV on Ni, 1.7 eV on Mn and 1 eV on Cr)", "starting_structure": "a calculated one from the Alexandria database"}, "ground_state": {"method": "r²SCAN+U", "program": "dft", "energy_above_hull_meV_per_atom": 9}, "notes_on_the_results": {"notes": ["By their coarse meshes of k-points, the list's energies can be several meV off.", "Spins are parallel out to 2.66 Å, and opposed in all of the Cr2–Ni pairs at 2.72 Å and in none of the Cr2–Mn pairs at 2.89 Å.", "This is the lowest state found from 32 collinear starts. The list's distances and energies, per Ni or Mn or Cr atom, are from rougher runs with fewer k-points, on the structure relaxed from parallel spins. With the two compared states relaxed and with the full k-points, this state lies 25 meV per Ni or Mn or Cr atom below parallel spins. The list leaves out further states, from −1.7 up."]}}